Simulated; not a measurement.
{"formula": "Cu2TeSeS2", "space_group": "Cmc2_1", "property": "orbital make-up of the electronic states", "method": {"name": "r²SCAN, with Löwdin's projections of the states", "program": "our DFT code", "known_error": "In our tests on 61 crystals, our DFT code and VASP agreed within 0.05 eV on a centre and 1 point on a share nine times in ten, but another choice of orbitals often changes a share by 10 to 60% of itself, and typically moves a centre by 0.1 eV, or by 0.3 for an early metal's d and 0.7 for a metal's p."}, "notes": ["Our DFT code projects the states on free atoms' orbitals, made orthogonal by Löwdin's method, and our own script averages over energy, so counts and shares are approximate.", "A shell's centre is the mean energy of the middle 80% of its filled states, over all its element's atoms, and its marks are the means around their 10% and 90% points. Its count includes its share of the bonds, so a formally empty shell has one too.", "The shares of the highest filled and the lowest empty state are means over any states that are degenerate with them. Those within 0.3 eV can differ, since a flatter band nearby can outweigh that state.", "The rest of the states lies in shells that aren't named, such as most elements' outer s, or in no orbital, as between the atoms. Most metals' empty p shells aren't projected on, so their neighbours' counts and shares take in part of that weight.", "These states are calculated without spin–orbit coupling, which would split Se 4p and Te 5p.", "The remaining notes are on the crystal's structure and ground state.", "r²SCAN puts Cu's and Ag's filled d levels too high, so such a compound's gap is typically 0.6 to 1.1 eV too narrow, and can close."], "values": {"filled_shells": {"Cu 3d": {"electrons_per_atom": 9.7, "centre_eV": -2.39, "lower_mark_eV": -4.2, "upper_mark_eV": -1.1}, "Te 5s": {"electrons_per_atom": 1.9, "centre_eV": -12.45, "lower_mark_eV": -15.6, "upper_mark_eV": -5.9}, "Te 5p": {"electrons_per_atom": 3.4, "centre_eV": null, "lower_mark_eV": null, "upper_mark_eV": -1.8}, "Se 4p": {"electrons_per_atom": 4.6, "centre_eV": -3.45, "lower_mark_eV": -6.2, "upper_mark_eV": -0.9}, "S 3p": {"electrons_per_atom": 4.7, "centre_eV": -4.34, "lower_mark_eV": -6.4, "upper_mark_eV": -1.0}}, "shares_within_0.3_eV_of_the_valence_band_top_percent": {"Cu 3d": 41, "S 3p": 36, "Se 4p": 15, "Te 5p": 2, "Te 5s": 1, "the rest": 4}, "shares_within_0.3_eV_of_the_conduction_band_bottom_percent": {"Te 5p": 33, "S 3p": 32, "Se 4p": 12, "Cu 3d": 10, "Te 5s": 3, "the rest": 9}, "shares_of_the_highest_filled_state_percent": {"S 3p": 47, "Cu 3d": 45, "Se 4p": 5, "the rest": 3}, "shares_of_the_lowest_empty_state_percent": {"S 3p": 38, "Te 5p": 35, "Cu 3d": 11, "Te 5s": 3, "Se 4p": 3, "the rest": 9}}, "structure": {"cell": {"a": 11.221, "b": 7.651, "c": 6.178}, "sites": [["Cu", "8b", 0.1862, 0.1432, 0], ["Te", "4a", 0, 0.2818, 0.4634], ["Se", "4a", 0, 0.2629, 0.8753], ["S", "8b", 0.1913, 0.1382, 0.3706]], "relaxed_in": "r²SCAN", "starting_structure": "a calculated one from the Alexandria database"}, "ground_state": {"method": "r²SCAN", "program": "our DFT code", "energy_above_hull_meV_per_atom": 77, "magnetic_order": "none"}, "notes_on_the_results": {"notes": ["Part of Te 5p lies far down, among the s bands, which pull its lower mark down to −10.5 eV, and can pull its centre too, which comes out at −4.93 eV, so neither is given as a value.", "Energies are from the valence-band top, and states are counted down to −12 eV, or −17 for Te 5s, Te 5p, Se 4p and S 3p. A shell may have gaps between its marks, so its centre is a mean and needn't be a level. Weight in a distant band can pull a mark far out, and the centre too."]}, "run_times": {"this_property": ["Our DFT code, r²SCAN single point with density of states (12 atoms, 5×5×5 k-mesh, 9×9×9 k-mesh for the density of states): 41 s on 16 vCPUs (Intel Xeon)."]}}